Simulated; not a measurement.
{"material": "amorphous Fe₇₇Si₁₂Zr₁₁", "nominal_atomic_percent": {"Fe": 77.0, "Si": 12.0, "Zr": 11.0}, "how_its_cells_were_made": "The learned potential PET-OMat-S 1.0 cooled 4 melts of about 100 atoms (starting temperature 1700 to 2000 K) at 18 to 65 K/ps, with its pressure corrected to DFT's, to 45% of their starting temperature, and then to 300 K in a few ps. VASP, in r²SCAN at one k-point, with collinear spin from a ferromagnetic start, then relaxed each glass's atoms and volume at 0 K. So fast a quench leaves more disorder than a real glass has, and the composition may really crystallise or unmix.", "cell": "Number 4 of 4. One cell's values scatter about the glass's.", "atoms_in_the_cell": {"Fe": 77, "Si": 12, "Zr": 11}, "structure": {"method": "A learned potential's quench, relaxed in r²SCAN by VASP.", "cubic_cell_side_angstrom": 10.946, "positions_angstrom": {"Fe": [[10.13, 8.74, 5.01], [1.58, 10.6, 4.56], [9.24, 1.62, 7.55], [7.82, 6.84, 2.14], [3.84, 3.43, 1.58], [4.0, 9.9, 3.96], [6.8, 8.31, 7.73], [0.74, 9.36, 6.64], [1.69, 3.55, 2.87], [4.59, 7.21, 7.16], [7.83, 9.24, 5.54], [10.52, 3.3, 4.01], [9.33, 9.93, 7.29], [7.54, 0.78, 5.56], [3.93, 3.26, 4.13], [8.76, 6.96, 6.84], [4.59, 9.3, 8.43], [5.14, 9.99, 1.7], [4.09, 7.48, 4.85], [2.43, 10.15, 2.08], [3.13, 9.51, 6.31], [5.33, 1.12, 3.46], [6.65, 3.15, 7.32], [3.82, 7.92, 2.5], [10.81, 3.14, 6.5], [2.18, 9.56, 8.7], [3.61, 8.96, 0.03], [9.77, 5.11, 5.36], [5.71, 7.58, 1.11], [0.08, 5.4, 7.46], [0.35, 1.21, 2.69], [9.5, 6.18, 9.31], [5.51, 6.86, 9.58], [8.59, 2.92, 5.43], [1.85, 8.15, 4.2], [8.59, 8.56, 9.14], [3.91, 1.05, 0.96], [3.46, 0.88, 5.42], [0.74, 10.44, 0.41], [9.16, 5.47, 0.72], [8.45, 2.01, 2.99], [1.61, 5.57, 9.3], [6.31, 3.07, 4.67], [0.22, 9.46, 2.86], [1.5, 1.82, 0.73], [6.36, 9.14, 10.19], [2.22, 7.31, 7.05], [8.28, 6.86, 4.41], [8.8, 4.27, 7.56], [2.9, 1.33, 3.06], [7.32, 5.01, 5.59], [6.49, 5.14, 0.84], [1.54, 2.22, 4.91], [1.3, 7.87, 10.16], [4.0, 5.05, 8.34], [5.49, 9.73, 5.9], [4.87, 5.08, 5.92], [2.61, 5.81, 2.82], [8.98, 10.73, 10.2], [10.47, 3.65, 1.66], [10.88, 7.67, 8.14], [8.83, 8.83, 3.18], [7.53, 9.19, 1.26], [6.23, 8.42, 3.49], [3.89, 3.01, 6.84], [10.93, 1.05, 9.47], [6.12, 3.09, 2.21], [8.19, 2.24, 9.54], [4.05, 0.69, 7.91], [7.28, 10.67, 3.39], [6.63, 5.76, 7.75], [2.73, 2.97, 9.72], [9.82, 1.64, 0.56], [9.37, 10.75, 1.91], [7.62, 4.61, 9.67], [8.28, 4.51, 3.19], [0.5, 6.0, 0.5]], "Si": [[4.95, 0.09, 10.09], [5.5, 1.36, 6.18], [1.83, 3.79, 7.75], [3.28, 7.36, 9.1], [1.65, 7.87, 1.58], [1.72, 4.11, 0.55], [6.35, 7.23, 5.63], [8.16, 3.37, 0.79], [10.82, 9.69, 9.15], [7.6, 6.98, 10.65], [0.26, 6.99, 5.78], [2.51, 0.58, 9.93]], "Zr": [[3.64, 5.95, 0.4], [2.06, 5.03, 5.31], [5.47, 5.61, 3.29], [6.93, 0.14, 8.22], [5.38, 3.05, 9.94], [9.99, 0.47, 4.92], [10.55, 3.66, 9.7], [1.42, 0.96, 7.29], [9.94, 8.25, 0.57], [6.98, 0.88, 0.78], [10.69, 6.29, 3.07]]}}, "density": {"method": "The volume that VASP's r²SCAN gave after the learned potential's quench.", "known_error": "Against 31 measured amorphous metals it was 3% high on average, and its root-mean-square error in a change was 9%.", "g_per_cm3": 7.14}}